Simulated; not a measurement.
{"formula": "Ba3Al3P5", "space_group": "R-3c", "property": "Seebeck coefficient against doping and temperature", "of": {"carriers": "electrons"}, "method": {"name": "Boltzmann equation at a constant relaxation time, on r²SCAN's bands with spin–orbit coupling and without rVV10", "program": "The DFT code and BoltzTraP2 26.3.1", "known_error": "In our only tests with gaps over 1 eV in r²SCAN, on three oxides and TiCoSb, whose gaps reach 2.2 eV, it fell short of all 14 measured coefficients, typically by a third."}, "notes": ["BoltzTraP2 interpolated the bands from 57 k-points that symmetry leaves distinct, and misses further points near the edges by about 4 meV.", "Each mass is that of one parabolic band with as many electrons and the same conductivity or Seebeck coefficient.", "The values without an axis are for grains of all orientations side by side.", "While one sign of carrier conducts, the coefficient depends on how the relaxation time changes with energy, and not on its length. The second set of values has scattering in proportion to the density of states, which in doped crystals missed measurements by more, nearly always falling short, and sometimes had the wrong sign.", "The highest power factor is sought among the dopings of 10¹⁷ to 10²¹ per cm³ that give the coefficient the carriers' own sign, and leave the Fermi level within 0.5 eV of the gap.", "Doping only moves the Fermi level in the static crystal's bands, which is crude at 10²¹ per cm³. Phonon drag and polarons are left out, and whether the crystal can be so doped or so heated isn't calculated.", "The remaining notes are on the crystal's structure and ground state.", "The gap in r²SCAN+rVV10 is typically 20 to 30% too narrow, by our tests."], "caution": "Some of these results are doubtful; see the notes after them.", "values": {"net_doping_per_cm3": [1e+18, 1e+19, 1e+20, 1e+21], "seebeck_coefficient_microvolt_per_K": {"300 K": [-612, -414, -218, -41], "600 K": [-676, -478, -280, -91], "900 K": [-716, -518, -320, -129]}, "seebeck_coefficient_with_scattering_by_density_of_states_microvolt_per_K": {"300 K": [-565, -367, -174, -24], "600 K": [-642, -443, -246, -65], "900 K": [-686, -487, -290, -100]}, "seebeck_coefficient_by_axis_microvolt_per_K": {"a": {"300 K": [-607, -408, -210, -39], "600 K": [-673, -475, -277, -93], "900 K": [-716, -518, -321, -132]}, "c": {"300 K": [-619, -421, -226, -42], "600 K": [-680, -482, -284, -89], "900 K": [-717, -518, -320, -126]}}, "conductivity_over_relaxation_time_1e18_per_ohm_m_s": {"300 K": [0.013, 0.13, 1.3, 7.1], "600 K": [0.0085, 0.084, 0.81, 5.6], "900 K": [0.006, 0.06, 0.58, 4.5]}, "conductivity_over_relaxation_time_by_axis_1e18_per_ohm_m_s": {"a": {"300 K": [0.011, 0.11, 1.0, 5.3], "600 K": [0.0068, 0.068, 0.65, 4.4], "900 K": [0.0048, 0.048, 0.47, 3.6]}, "c": {"300 K": [0.017, 0.17, 1.7, 11], "600 K": [0.012, 0.12, 1.1, 8.0], "900 K": [0.0084, 0.084, 0.82, 6.3]}}, "undoped_seebeck_coefficient_microvolt_per_K": {"900 K": 126}, "undoped_seebeck_coefficient_with_scattering_by_density_of_states_microvolt_per_K": {"900 K": 245}, "undoped_seebeck_coefficient_by_axis_microvolt_per_K": {"a": {"900 K": 345}, "c": {"900 K": -356}}, "undoped_conductivity_over_relaxation_time_1e18_per_ohm_m_s": {"900 K": 0.00013}, "undoped_conductivity_over_relaxation_time_by_axis_1e18_per_ohm_m_s": {"a": {"900 K": 0.00013}, "c": {"900 K": 0.00012}}, "undoped_carriers_of_each_sign_per_cm3": {"900 K": 9200000000000000.0}, "fermi_level_above_the_conduction_band_bottom_eV": {"300 K": [-0.13, -0.07, 0.0, 0.1], "600 K": [-0.31, -0.19, -0.07, 0.08], "900 K": [-0.52, -0.34, -0.16, 0.05]}, "conductivity_mass_in_electron_masses": {"300 K": [2.1, 2.1, 2.2, 3.9], "600 K": [3.3, 3.3, 3.5, 5.0], "900 K": [4.7, 4.7, 4.8, 6.3]}, "seebeck_mass_in_electron_masses": {"300 K": [2.5, 2.5, 2.4, 1.4], "600 K": [2.1, 2.1, 2.0, 1.6], "900 K": [1.9, 1.9, 1.9, 1.7]}, "highest_power_factor_over_relaxation_time_1e10_W_per_m_K2_s": {"300 K": 6.2, "600 K": 7.8, "900 K": 8.8}, "doping_at_that_power_factor_per_cm3": {"300 K": 2e+20, "600 K": 3e+20, "900 K": 5e+20}, "seebeck_coefficient_at_that_power_factor_microvolt_per_K": {"300 K": -182, "600 K": -192, "900 K": -191}, "gap_of_these_bands_eV": 1.75}, "structure": {"cell": {"a": 14.593, "c": 29.032}, "sites": [["Ba", "6a", 0, 0, 0.25], ["Ba", "12c", 0, 0, 0.1006], ["Ba", "36f", 0.0231, 0.473, 0.3262], ["Al", "18e", 0.2704, 0, 0.25], ["Al", "36f", 0.0311, 0.4763, 0.0485], ["P", "18e", 0.6347, 0, 0.25], ["P", "36f", 0.0416, 0.2269, 0.9303], ["P", "36f", 0.0634, 0.2018, 0.3116]], "relaxed_in": "r²SCAN+rVV10", "starting_structure": "a measured one from the Crystallography Open Database"}, "ground_state": {"method": "r²SCAN+rVV10", "program": "dft", "energy_above_hull_meV_per_atom": 0, "magnetic_order": "none"}, "notes_on_the_results": {"notes": ["The bands have a gap of 1.75 eV, against a gap of 1.75 eV without spin–orbit coupling.", "Within 0.3 eV of their bottom, the conduction bands have minima at Γ (one valley, shared by 2 bands), at Γ (one valley, 0.17 eV higher), at the zone-boundary point k = (0.5, 0, 0.5) (3 valleys, 0.18 eV higher), at the zone-boundary point k = (0, 0, 1.5) (one valley, 0.25 eV higher) and further off at other points. Here k is in the reciprocal axes of the conventional cell. Valleys with a barrier of under 15 meV between them count as one.", "The undoped values hang on the gap, and the coefficient above all on the assumption that electrons and holes have the same relaxation time. At 900 K they hold only for a perfect crystal, since a real one's defects can outnumber so few carriers. At 900 K the coefficient can be tens of μV/K off, since the sums count no state over 18 kT from the Fermi level. At 300 and 600 K the gap is too wide for the sums to give them."]}, "run_times": {"this_property": ["r²SCAN single point, 2 runs (66 atoms): 12 s (9 k-points) and 22 s (3×3×3 k-mesh) on 16 vCPUs (AMD EPYC).", "r²SCAN single point with band energies, 2 runs (66 atoms, 9 k-points): 44 s (bands at 25 k-points) and 55 s (bands at 32 k-points) on 16 vCPUs (AMD EPYC).", "r²SCAN+SOC single point with band energies, 3 runs (66 atoms, 9 k-points): from 99 s (bands at 6 k-points) to 12 min (bands at 49 k-points) on 16 vCPUs (Intel Xeon), summing to 19 min.", "BoltzTraP2, band interpolation and Boltzmann transport (66 atoms, 50 bands, 57 irreducible k-points): 3 s on 4 vCPUs (AMD EPYC).", "BoltzTraP2, band interpolation and search for valleys (66 atoms, 50 bands, 57 irreducible k-points): 2 s on 4 vCPUs (AMD EPYC).", "Together these used 5.6 vCPU-hours."]}}